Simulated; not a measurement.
{"formula": "GaGeAsSe", "space_group": "P3m1", "property": "Seebeck coefficient against doping and temperature", "of": {"carriers": "electrons"}, "method": {"name": "Boltzmann equation at a constant relaxation time, on HSE06's bands with spin–orbit coupling, as our own script fitted them to its levels and r²SCAN's", "program": "The DFT code and BoltzTraP2 26.3.1", "known_error": "In our tests on 16 doped crystals with gaps under 1 eV in r²SCAN, it missed 66 measured coefficients by 20 μV/K in the median, and nine in ten by under 70."}, "notes": ["BoltzTraP2 interpolated the bands from 493 k-points that symmetry leaves distinct, and misses further points near the edges by about 1 meV.", "Each mass is that of one parabolic band with as many electrons and the same conductivity or Seebeck coefficient.", "The values without an axis are for grains of all orientations side by side.", "While one sign of carrier conducts, the coefficient depends on how the relaxation time changes with energy, and not on its length. The second set of values has scattering in proportion to the density of states, which in doped crystals missed measurements by more, nearly always falling short, and sometimes had the wrong sign.", "Doping only moves the Fermi level in the static crystal's bands, which is crude at 10²¹ per cm³. Phonon drag and polarons are left out, and whether the crystal can be so doped or so heated isn't calculated."], "caution": "Some of these results are doubtful; see the notes after them.", "structure": {"cell": {"a": 3.777, "c": 7.911}, "sites": [["Ga", "1a", 0, 0, 0], ["Ge", "1a", 0, 0, 0.3064], ["As", "1b", "1/3", "2/3", 0.4479], ["Se", "1c", "2/3", "1/3", 0.857]], "relaxed_in": "r²SCAN+rVV10", "starting_structure": "a calculated one from the Alexandria database"}, "values": {"net_doping_per_cm3": [1e+18, 1e+19, 1e+20, 1e+21], "seebeck_coefficient_microvolt_per_K": {"300 K": [-471, -278, -124, -45], "600 K": [-595, -399, -218, -84], "900 K": [-658, -468, -278, -116]}, "seebeck_coefficient_with_scattering_by_density_of_states_microvolt_per_K": {"300 K": [-404, -212, -52, -24], "600 K": [-502, -305, -126, -47], "900 K": [-548, -374, -187, -70]}, "seebeck_coefficient_by_axis_microvolt_per_K": {"a": {"300 K": [-472, -279, -124, -48], "600 K": [-596, -400, -220, -88], "900 K": [-666, -471, -281, -120]}, "c": {"300 K": [-470, -277, -126, -36], "600 K": [-592, -396, -215, -73], "900 K": [-637, -461, -270, -106]}}, "conductivity_over_relaxation_time_1e18_per_ohm_m_s": {"300 K": [0.12, 1.2, 11, 80], "600 K": [0.1, 1.0, 9.8, 76], "900 K": [0.091, 0.9, 8.7, 73]}, "conductivity_over_relaxation_time_by_axis_1e18_per_ohm_m_s": {"a": {"300 K": [0.13, 1.3, 12, 87], "600 K": [0.11, 1.1, 11, 85], "900 K": [0.099, 0.99, 9.6, 81]}, "c": {"300 K": [0.099, 0.98, 9.1, 64], "600 K": [0.086, 0.86, 8.1, 59], "900 K": [0.075, 0.74, 7.1, 55]}}, "undoped_seebeck_coefficient_microvolt_per_K": {"600 K": -126, "900 K": -100}, "undoped_seebeck_coefficient_with_scattering_by_density_of_states_microvolt_per_K": {"600 K": 402, "900 K": 337}, "undoped_seebeck_coefficient_by_axis_microvolt_per_K": {"a": {"600 K": -727, "900 K": -523}, "c": {"600 K": 430, "900 K": 305}}, "undoped_conductivity_over_relaxation_time_1e18_per_ohm_m_s": {"600 K": 0.00018, "900 K": 0.012}, "undoped_conductivity_over_relaxation_time_by_axis_1e18_per_ohm_m_s": {"a": {"600 K": 0.00013, "900 K": 0.0089}, "c": {"600 K": 0.00029, "900 K": 0.019}}, "undoped_carriers_of_each_sign_per_cm3": {"600 K": 960000000000000.0, "900 K": 7e+16}, "fermi_level_above_the_conduction_band_bottom_eV": {"300 K": [-0.07, -0.01, 0.08, 0.27], "600 K": [-0.21, -0.09, 0.04, 0.26], "900 K": [-0.39, -0.21, -0.02, 0.24]}, "conductivity_mass_in_electron_masses": {"300 K": [0.24, 0.24, 0.26, 0.35], "600 K": [0.27, 0.27, 0.29, 0.37], "900 K": [0.31, 0.31, 0.32, 0.39]}, "seebeck_mass_in_electron_masses": {"300 K": [0.84, 0.86, 1.0, 1.5], "600 K": [1.1, 1.1, 1.2, 1.5], "900 K": [1.3, 1.3, 1.3, 1.4]}, "highest_power_factor_over_relaxation_time_1e10_W_per_m_K2_s": {"300 K": 22, "600 K": 62, "900 K": 100}, "doping_at_that_power_factor_per_cm3": {"300 K": 4e+20, "600 K": 4e+20, "900 K": 6e+20}, "seebeck_coefficient_at_that_power_factor_microvolt_per_K": {"300 K": -78, "600 K": -127, "900 K": -145}, "with_a_coefficient_of_at_least_100_microvolt_per_K": {"highest_power_factor_over_relaxation_time_1e10_W_per_m_K2_s": {"300 K": 20}, "doping_at_that_power_factor_per_cm3": {"300 K": 2e+20}, "seebeck_coefficient_at_that_power_factor_microvolt_per_K": {"300 K": -101}}, "gap_of_these_bands_eV": 1.1}, "ground_state": {"method": "r²SCAN+rVV10", "program": "dft", "energy_above_hull_meV_per_atom": 29, "magnetic_order": "none"}, "notes_on_the_results": {"notes": ["The bands are r²SCAN's, corrected by a fit to HSE06's own levels at 53 k-points. Near the edges the fit misses a point that is left out of it by about 4 meV, on average.", "The bands have a gap of 1.10 eV, against a gap of 0.77 eV in r²SCAN with spin–orbit coupling.", "Within 0.3 eV of their bottom, the conduction bands have minima at M (3 valleys), at A (one valley, 0.01 eV higher) and at L (3 valleys, 0.12 eV higher). Valleys with a barrier of under 15 meV between them count as one.", "At 900 K and light doping, the undoped crystal's own electrons and holes shrink the second set's values, which then hang on the gap.", "The undoped values hang on the gap, and the coefficient above all on the assumption that electrons and holes have the same relaxation time. At 600 and 900 K the two sets disagree even in its sign, so the bands alone don't settle it. At 600 and 900 K they hold only for a perfect crystal, since a real one's defects can outnumber so few carriers. At 600 K the coefficient can be tens of μV/K off, since the sums count no state over 18 kT from the Fermi level. At 300 K the gap is too wide for the sums to give them.", "The highest power factor is sought among the dopings of 10¹⁷ to 10²¹ per cm³ that give the coefficient the carriers' own sign, and leave the Fermi level within 0.5 eV of the gap. At 300 K its coefficient is under 100 μV/K in size, so the carriers' own conduction of heat would leave a poor thermoelectric.", "The remaining notes are on the crystal's structure and ground state.", "At its size, the gap in r²SCAN+rVV10 is typically 20 to 40% too narrow, by our tests, and can be under half the real one."]}, "run_times": {"this_property": ["r²SCAN single point, 2 runs (4 atoms): 6 s (108 k-points) and 10 s (450 k-points) on 4 vCPUs (AMD EPYC).", "r²SCAN single point with band energies, 3 runs (4 atoms, 243 k-points): from 9 s (bands at 42 k-points) to 16 s (bands at 153 k-points) on 4 vCPUs (AMD EPYC), summing to 35 s.", "r²SCAN+SOC single point with band energies, 5 runs (4 atoms, 243 k-points): from 14 s (bands at 4 k-points) to 30 s (bands at 54 k-points) on 4 vCPUs (Intel Xeon), summing to 1.9 min.", "r²SCAN+SOC single point with band energies, 3 runs (4 atoms, 243 k-points): from 8 s (bands at 72 k-points) to 32 s (bands at 215 k-points) on 16 vCPUs, summing to 50 s.", "Gaussian-process model of a hybrid's correction to the bands, 3 runs: 1 to 2 s each on 4 vCPUs (Intel Xeon), summing to 5 s.", "HSE06+SOC single point with band energies, 2 runs (4 atoms, 81 k-points, light settings): 1.8 min (bands at 18 k-points) and 2.7 min (bands at 22 k-points) on 16 vCPUs (Intel Xeon).", "BoltzTraP2, band interpolation and Boltzmann transport (4 atoms, 12 bands, 493 irreducible k-points): 31 s on 4 vCPUs (Intel Xeon).", "BoltzTraP2, band interpolation and search for valleys (4 atoms, 12 bands, 493 irreducible k-points): 24 s on 4 vCPUs (Intel Xeon).", "Together these used 1.7 vCPU-hours."]}}